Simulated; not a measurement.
{"formula": "CH4CsN3", "space_group": "Pnma", "property": "Seebeck coefficient against doping and temperature", "of": {"carriers": "holes"}, "method": {"name": "Boltzmann equation at a constant relaxation time, on HSE06's bands with spin–orbit coupling, as our own script fitted them to its levels and r²SCAN's", "program": "The DFT code and BoltzTraP2 26.3.1", "known_error": "In our only tests with gaps over 1 eV in r²SCAN, on three oxides and TiCoSb, whose gaps reach 2.2 eV, it fell short of all 14 measured coefficients, typically by a third."}, "notes": ["BoltzTraP2 interpolated the bands from 368 k-points that symmetry leaves distinct, and misses further points near the edges by about 1 meV.", "Each mass is that of one parabolic band with as many holes and the same conductivity or Seebeck coefficient.", "The values without an axis are for grains of all orientations side by side.", "While one sign of carrier conducts, the coefficient depends on how the relaxation time changes with energy, and not on its length. The second set of values has scattering in proportion to the density of states, which in doped crystals missed measurements by more, nearly always falling short, and sometimes had the wrong sign.", "The highest power factor is sought among the dopings of 10¹⁷ to 10²¹ per cm³ that give the coefficient the carriers' own sign, and leave the Fermi level within 0.5 eV of the gap.", "Doping only moves the Fermi level in the static crystal's bands, which is crude at 10²¹ per cm³. Phonon drag and polarons are left out, and whether the crystal can be so doped or so heated isn't calculated.", "The remaining notes are on the crystal's structure and ground state.", "The gap in r²SCAN+rVV10 is typically 20 to 30% too narrow, by our tests."], "structure": {"cell": {"a": 7.042, "b": 7.17, "c": 7.748}, "sites": [["Cs", "4c", 0.0167, 0.25, 0.0787], ["C", "4c", 0.1225, 0.25, 0.6307], ["N", "4c", -0.0128, 0.25, 0.5026], ["N", "8d", 0.1805, 0.0813, 0.6834], ["H", "8d", 0.0598, 0.6277, 0.5501], ["H", "8d", 0.2162, 0.5997, 0.2742]], "relaxed_in": "r²SCAN+rVV10", "starting_structure": "a calculated one from the Materials Project"}, "values": {"net_doping_per_cm3": [1e+18, 1e+19, 1e+20, 1e+21], "seebeck_coefficient_microvolt_per_K": {"300 K": [651, 453, 258, 91], "600 K": [730, 532, 334, 146], "900 K": [768, 570, 371, 176]}, "seebeck_coefficient_with_scattering_by_density_of_states_microvolt_per_K": {"300 K": [604, 406, 212, 48], "600 K": [681, 483, 286, 100], "900 K": [725, 527, 329, 136]}, "seebeck_coefficient_by_axis_microvolt_per_K": {"a": {"300 K": [650, 452, 257, 91], "600 K": [728, 529, 332, 142], "900 K": [763, 565, 367, 170]}, "b": {"300 K": [677, 479, 284, 108], "600 K": [755, 556, 359, 166], "900 K": [789, 590, 392, 194]}, "c": {"300 K": [637, 439, 243, 76], "600 K": [715, 516, 319, 134], "900 K": [758, 560, 362, 169]}}, "conductivity_over_relaxation_time_1e18_per_ohm_m_s": {"300 K": [0.011, 0.11, 1.1, 9.2], "600 K": [0.0087, 0.087, 0.86, 7.6], "900 K": [0.0069, 0.069, 0.68, 6.1]}, "conductivity_over_relaxation_time_by_axis_1e18_per_ohm_m_s": {"a": {"300 K": [0.018, 0.18, 1.7, 15], "600 K": [0.014, 0.14, 1.4, 12], "900 K": [0.011, 0.11, 1.1, 9.4]}, "b": {"300 K": [0.0055, 0.055, 0.56, 6.0], "600 K": [0.0055, 0.055, 0.55, 5.3], "900 K": [0.0048, 0.048, 0.48, 4.5]}, "c": {"300 K": [0.0096, 0.095, 0.92, 6.8], "600 K": [0.0068, 0.068, 0.66, 5.4], "900 K": [0.005, 0.05, 0.49, 4.2]}}, "fermi_level_below_the_valence_band_top_eV": {"300 K": [-0.14, -0.08, -0.01, 0.09], "600 K": [-0.33, -0.21, -0.09, 0.06], "900 K": [-0.54, -0.36, -0.18, 0.02]}, "conductivity_mass_in_electron_masses": {"300 K": [2.6, 2.6, 2.6, 3.1], "600 K": [3.2, 3.2, 3.3, 3.7], "900 K": [4.1, 4.1, 4.1, 4.6]}, "seebeck_mass_in_electron_masses": {"300 K": [3.4, 3.4, 3.4, 3.2], "600 K": [3.1, 3.1, 3.1, 2.9], "900 K": [2.8, 2.8, 2.8, 2.6]}, "highest_power_factor_over_relaxation_time_1e10_W_per_m_K2_s": {"300 K": 9.1, "600 K": 17, "900 K": 19}, "doping_at_that_power_factor_per_cm3": {"300 K": 4e+20, "600 K": 7e+20, "900 K": 9e+20}, "seebeck_coefficient_at_that_power_factor_microvolt_per_K": {"300 K": 156, "600 K": 176, "900 K": 189}, "gap_of_these_bands_eV": 5.52}, "ground_state": {"method": "r²SCAN+rVV10", "program": "dft", "energy_above_hull_meV_per_atom": 0, "magnetic_order": "none"}, "notes_on_the_results": {"notes": ["The bands are r²SCAN's, corrected by a fit to HSE06's own levels at 38 k-points. Near the edges the fit misses a point that is left out of it by about 2 meV, on average.", "The bands have a gap of 5.52 eV, against a gap of 4.76 eV in r²SCAN with spin–orbit coupling.", "Within 0.3 eV of their top, the valence bands have maxima at Γ (one valley) and at Γ (one valley, 0.28 eV lower)."]}, "run_times": {"this_property": ["r²SCAN single point (36 atoms, 36 k-points): 12 s on 4 vCPUs (AMD EPYC).", "r²SCAN single point (36 atoms, 96 k-points): 9 s on 16 vCPUs (AMD EPYC).", "r²SCAN single point with band energies, 3 runs (36 atoms, 36 k-points): from 6 s (bands at 26 k-points) to 9 s (bands at 35 k-points) on 16 vCPUs (AMD EPYC), summing to 23 s.", "r²SCAN+SOC single point with band energies, 9 runs (36 atoms, 36 k-points): from 17 s (bands at 8 k-points) to 73 s (bands at 79 k-points) on 16 vCPUs (AMD EPYC), summing to 6.8 min.", "Gaussian-process model of a hybrid's correction to the bands, 3 runs: 2 to 3 s each on 4 vCPUs (AMD EPYC), summing to 7 s.", "HSE06+SOC single point with band energies, 4 runs (36 atoms, 3×3×3 k-mesh, light settings): from 79 s (bands at 6 k-points) to 92 s (bands at 9 k-points) on 32 vCPUs (AMD EPYC), summing to 5.7 min.", "BoltzTraP2, band interpolation and Boltzmann transport (36 atoms, 19 bands, 368 irreducible k-points): 4 s on 4 vCPUs (AMD EPYC).", "BoltzTraP2, band interpolation and search for valleys (36 atoms, 19 bands, 368 irreducible k-points): 2 s on 4 vCPUs (AMD EPYC).", "Together these used 5.0 vCPU-hours."]}}